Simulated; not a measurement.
{"formula": "CsReO4", "space_group": "I4_1/amd", "property": "orbital make-up of the electronic states", "method": {"name": "r²SCAN, with Löwdin's projections of the states", "program": "our DFT code", "known_error": "In our tests on 61 crystals, our DFT code and VASP agreed within 0.05 eV on a centre and 1 point on a share nine times in ten, but another choice of orbitals often changes a share by 10 to 60% of itself, and typically moves a centre by 0.1 eV, or by 0.3 for an early metal's d and 0.7 for a metal's p."}, "notes": ["Our DFT code projects the states on free atoms' orbitals, made orthogonal by Löwdin's method, and our own script averages over energy, so counts and shares are approximate.", "A shell's centre is the mean energy of the middle 80% of its filled states, over all its element's atoms, and its marks are the means around their 10% and 90% points. Its count includes its share of the bonds, so a formally empty shell has one too.", "What a shell has below the lowest energy that is counted, as in the 2s bands of N, O and F, is left out, so its count can be short.", "Energies are from the valence-band top, and states are counted down to −12 eV, or −17 for Cs 5p. A shell may have gaps between its marks, so its centre is a mean and needn't be a level. Weight in a distant band can pull a mark far out, and the centre too.", "The shares of the highest filled and the lowest empty state are means over any states that are degenerate with them. Those within 0.3 eV can differ, since a flatter band nearby can outweigh that state.", "The rest of the states lies in shells that aren't named, such as most elements' outer s, or in no orbital, as between the atoms. Most metals' empty p shells aren't projected on, so their neighbours' counts and shares take in part of that weight.", "The empty d shell of Cs isn't projected on, so the other atoms' shares take in part of that weight.", "These states are calculated without spin–orbit coupling, which would split Cs 5p and Re 5d.", "The remaining notes are on the crystal's structure and ground state.", "A real form can lie above another if it is made at high pressure or temperature. DFT can also misrank two forms, as r²SCAN puts rutile above anatase, and hcp Co above bcc.", "The gap in r²SCAN is typically 20 to 30% too narrow, by our tests."], "caution": "The crystal's structure or ground state is in some doubt; see the notes after the results.", "structure": {"origin_choice": 2, "cell": {"a": 5.912, "c": 14.749}, "sites": [["Cs", "4a", 0, 0.75, 0.125], ["Re", "4b", 0, 0.25, 0.375], ["O", "16h", 0, 0.0101, 0.3079]], "relaxed_in": "r²SCAN", "starting_structure": "a calculated one from the Materials Project"}, "values": {"filled_shells": {"Cs 5p": {"electrons_per_atom": 6.0, "centre_eV": -5.0, "lower_mark_eV": -5.3, "upper_mark_eV": -3.7}, "Re 5d": {"electrons_per_atom": 3.9, "centre_eV": -3.7, "lower_mark_eV": -4.3, "upper_mark_eV": -3.5}, "O 2p": {"electrons_per_atom": 4.7, "centre_eV": -1.57, "lower_mark_eV": -3.9, "upper_mark_eV": -0.2}}, "shares_within_0.3_eV_of_the_valence_band_top_percent": {"O 2p": 98, "the rest": 1}, "shares_within_0.3_eV_of_the_conduction_band_bottom_percent": {"Re 5d": 49, "O 2p": 45, "the rest": 6}, "shares_of_the_highest_filled_state_percent": {"O 2p": 99, "the rest": 1}, "shares_of_the_lowest_empty_state_percent": {"Re 5d": 47, "O 2p": 40, "the rest": 13}}, "ground_state": {"method": "r²SCAN", "program": "our DFT code", "energy_above_hull_meV_per_atom": 10, "magnetic_order": "none"}, "notes_on_the_results": {"notes": ["The highest energy at which Cs 5p holds most of the states is −4.86 eV, and the next band begins 0.75 eV above that.", "The remaining notes are on the crystal's structure and ground state.", "The crystal lies 10 meV per atom above another structure of this formula, one from the Materials Project in space group Pnma."]}, "run_times": {"this_property": ["Our DFT code, r²SCAN single point with density of states (12 atoms, 5×5×5 k-mesh, 10×10×10 k-mesh for the density of states): 12 s on 16 vCPUs (AMD EPYC)."]}}